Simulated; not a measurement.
{"formula": "LaFe2P2", "space_group": "I4/mmm", "property": "electric field gradients and quadrupole couplings", "method": {"name": "r²SCAN", "program": "dft", "known_error": "In our tests on 74 crystals, none a known magnet or with a U, 83 quadrupole couplings lay typically 10% from the measured ones, but small ones can be far off, and in four salts with nearly degenerate d orbitals Fe's Mössbauer splittings were mostly 1.6 to 3 times too large."}, "notes": ["The gradients are for atoms at rest. Vzz is the tensor's principal value of largest size. A coupling is the size of eQVzz/h, for the isotope's tabulated quadrupole moment Q (Stone, IAEA, INDC(NDS)-0833, 2021).", "The gradients are those of the magnetic state, whose order, uneven filling of the orbitals or slight distortion can give a site a gradient or an asymmetry that the structure's symmetry forbids. Where it makes a site's atoms differ, the largest is given. An NQR line leaves out the hyperfine field of that order, which would split it.", "The remaining notes are on the crystal's structure and ground state.", "r²SCAN puts the magnetic metals Cr, Fe and Co too low in energy beside many of their compounds, so one that has been made can seem unstable, most of all where that element is among its competing phases.", "In square sheets of Fe in tetrahedra, r²SCAN gives moments that are too large, and often a gap. Real crystals with such sheets are mostly metals, with smaller moments or, as in FeSe and LiFeAs, no magnetic order.", "r²SCAN can give a metal moments that are too large, or that the real one lacks, and can choose the wrong order."], "caution": "Some of these results are doubtful; see the notes after them.", "values": {"sites": {"La": {"Vzz_1e21_V_per_m2": -2.88, "asymmetry": 0.12, "Vzz_axis": "along c", "isotope": "139La", "quadrupole_coupling_size_MHz": 14.3, "highest_NQR_line_MHz": 3.07}, "Fe": {"Vzz_1e21_V_per_m2": 1.45, "asymmetry": 0.4}, "P": {"Vzz_1e21_V_per_m2": -0.72, "asymmetry": 0.0}}}, "structure": {"cell": {"a": 3.807, "c": 11.661}, "sites": [["La", "2a", 0, 0, 0], ["Fe", "4d", 0, 0.5, 0.25], ["P", "4e", 0, 0, 0.3578]], "relaxed_in": "r²SCAN", "starting_structure": "a calculated one from the Materials Project"}, "ground_state": {"method": "r²SCAN", "program": "dft", "energy_above_hull_meV_per_atom": 7, "magnetic_order": "antiferromagnetic"}, "notes_on_the_results": {"notes": ["At Fe and P, a coarser mesh of k-points may change the gradient by up to a quarter, or by 0.04 × 10²¹ V/m² where it is small.", "The remaining notes are on the crystal's structure and ground state.", "In its magnetic order, a distortion strains the crystal by up to 1.5%, which is averaged out in the structure that is given."]}, "run_times": {"this_property": ["r²SCAN single point with electric field gradients, 2 runs (10 atoms, spin-polarised): 24 s (2,352 k-points) and 41 s (1,152 k-points) on 16 vCPUs (AMD EPYC)."]}}